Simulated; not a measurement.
{"formula": "Sr3Ir7Ga2", "space_group": "R-3m", "property": "optical response and colour of a metal", "method": {"name": "r²SCAN", "program": "dft", "known_error": "In our tests on 21 metals, its reflectance near 633 nm missed the measured one by 4 percentage points in the median, but by 19 to 28 in copper, TiN and AuAl₂, and in an earlier test by 38 in VN."}, "notes": ["The spectrum is that of independent particles, without local fields or spin–orbit coupling. The free electrons' damping isn't calculated, but taken as 0.1 eV. The transitions between bands are smeared by 0.1 eV, and their lifetimes, which would smooth peaks and dips, are left out.", "A reflectance is a flat surface's at normal incidence, and the colour is that of its mirror reflection in daylight. They and ε are means over polarisations. The film is free-standing and has that mean ε, and the sunlight is AM1.5G. The sphere is far smaller than the wavelength, and a value for a range is a mean over photon energy.", "The lowest plasmon is taken as the first energy at which ε₁ rises through zero with an ε₂ under 2, or under 5 if that zero is sharp. The strongest peak of energy loss can lie far higher. Over 8 eV ε₁ often grazes zero, so the plasmon can be many eV wide, and another zero could have counted. Its energy hasn't been tested against measurement."], "structure": {"cell": {"a": 5.539, "c": 24.754}, "sites": [["Sr", "3a", 0, 0, 0], ["Sr", "6c", 0, 0, 0.1398], ["Ir", "3b", 0, 0, 0.5], ["Ir", "18h", 0.1632, 0.8368, 0.2526], ["Ga", "6c", 0, 0, 0.336]], "relaxed_in": "r²SCAN", "starting_structure": "a guess, made by putting other elements into another crystal's structure, and relaxing or resizing it with learned potentials"}, "values": {"unscreened_plasma_energy_of_free_electrons_eV": 2.26, "least_unscreened_plasma_energy_over_polarisations_eV": 1.54, "polarisation_of_plasmon_and_onset": "across c", "lowest_plasmon_eV": 13.02, "interband_onset_eV": null, "reflectance_percent": {"450 nm": 61, "550 nm": 62, "633 nm": 69, "650 nm": 70}, "permittivity_at_633_nm": {"ε1": -14, "ε2": 25}, "interband_ε2": {"0.5 eV": 80, "0.75 eV": 69, "1 eV": 57, "1.25 eV": 47, "1.5 eV": 40, "2 eV": 23, "3 eV": 11, "5 eV": 6.4}, "plasmonic_quality_−ε1/ε2_at_633_nm": 0.58, "colour_CIELAB": {"L*": 84, "a*": 2, "b*": 2, "C*": 3}, "sunlight_absorbed_by_an_opaque_piece_percent": 35, "daylight_through_a_10_nm_film_percent": 20, "width_of_hyperbolic_range_eV": 0.0, "absorption_of_a_small_sphere_in_water_um2_per_um3": {"400 to 700 nm": 16, "700 to 1350 nm": 3.3}, "mean_interband_ε2_from_800_to_2500_nm": 57}, "ground_state": {"method": "r²SCAN", "program": "dft", "energy_above_hull_meV_per_atom": 0, "magnetic_order": "none"}, "notes_on_the_results": {"notes": ["The free electrons' plasma energy is 2.26 eV (2.6 across c and 1.5 along c). The plasmon is given for light polarised across c, where the crystal conducts best. That polarisation's ε₁ first rises through zero at 0.23 eV, but with an ε₂ of 155 that is too damped to count as a plasmon. The lowest zero that is sharp, or has little loss, is the plasmon at 13.02 eV.", "For light polarised across c, the ε₂ of the transitions between bands is already over 1 at 0.3 eV, the lowest energy that is looked at, so no onset is given. A clear window, in which it stays under 1 just above the plasmon, is looked for only where the plasmon lies under 5 eV.", "At 633 nm, depending on the polarisation, it reflects 67% across c and 73% along c, a contrast of 7 points by the unrounded values.", "The absorption of a small sphere of it in water has no strong, clear peak between 0.5 and 5 eV, but rises to 69 μm² per μm³ by 5 eV. The sphere's plasmon needs ε₁ near −3.5 and a small ε₂.", "From 7.10 eV to 8 eV, the highest that is looked at, ε₁ is negative for one polarisation and positive for another, and that is the widest of several such stretches. But to count as hyperbolic it has to be larger in size than ε₂ in both, and no such range is 0.05 eV wide. Within that stretch it comes nearest at 7.64 eV, where ε is 0.52 + 4.6i across c and −0.43 + 4.6i along c.", "The remaining notes are on the crystal's structure and ground state.", "Spin–orbit coupling takes the ground state's density of states at the Fermi level from 0.40 to 0.50 per eV per atom."]}, "run_times": {"this_property": ["r²SCAN single point with independent-particle optics (12 atoms, 320 k-points, 203 bands, k·p interpolation between the k-points): 3.0 min on 4 vCPUs (AMD EPYC)."]}}